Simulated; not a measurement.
{"formula": "Cu2TiS4", "space_group": "Imma", "property": "surface energy and work function", "of": {"face": "(0 1 1)", "termination": "half a plane of CuTi2, with 3 S at 1.34 Å beneath it as cut"}, "method": {"name": "r²SCAN on a slab", "program": "dft", "known_error": "In our r²SCAN tests, work functions were 0.2 eV too low on average and up to 0.7 (37 faces of 16 crystals), and five elements' mean surface energies within 21% of measurement; compounds' are untested."}, "notes": ["The surface stress is rough: in our test on one face of a metal, it went from 0.8 to 1.9 N/m with the mesh and the thickness.", "The cut leaves half of one plane on each side, and a face that ends in a whole plane can have very different values.", "The cut breaks 14.0 Ti–S (2.37 to 2.53 Å) and 7.0 Cu–S (2.28 to 2.90 Å) bonds per nm², for the two new faces together.", "The slab is bare and stoichiometric. A learned potential (PET-OMat) chose its cut and starting positions, from which r²SCAN relaxed it. A reconstruction may have been missed, and no other thickness was tried.", "The remaining notes are on the crystal's structure and ground state.", "r²SCAN puts Cu's and Ag's filled d levels too high, so such a compound's gap is typically 0.6 to 1.1 eV too narrow, and can close."], "caution": "Some of these results are doubtful; see the notes after them.", "values": {"surface_energy_J_per_m2": 0.49, "work_function_eV": 5.75, "tensile_surface_stress_averaged_over_directions_N_per_m": -0.7, "outer_atoms_move_out_from_slab_middle_A": {"Cu": -1.27, "Ti": -2.05}}, "structure": {"cell": {"a": 6.658, "b": 6.868, "c": 10.884}, "sites": [["Cu", "4a", 0, 0, 0], ["Cu", "4e", 0, 0.25, 0.6007], ["Ti", "4c", 0.25, 0.25, 0.25], ["S", "8h", 0, 0.0055, 0.2667], ["S", "8i", 0.2227, 0.25, 0.0186]], "relaxed_in": "r²SCAN", "starting_structure": "a calculated one from the Alexandria database", "slab": {"atoms": 56, "thickness_A": 11.6, "surface_cell": {"a": 6.66, "b": 12.87, "gamma": 90.0}}}, "ground_state": {"method": "r²SCAN", "program": "dft", "energy_above_hull_meV_per_atom": 46, "magnetic_order": "none"}, "notes_on_the_results": {"notes": ["Relaxing forms new S–S bonds of 2.09 Å.", "It moves Ti atoms by up to 2.1 Å, so the values are of a face that has rearranged, and may no longer end as it was cut.", "Another cut of this face gives 0.5 J/m²."]}, "run_times": {"this_property": ["The learned potential PET-OMat, first guess at the structure, which DFT may not use (14 atoms): 18 s on 4 vCPUs (AMD EPYC).", "The learned potential PET-OMat, screening and relaxations of candidate slabs, 3 runs (at most 112 atoms): from 2.1 min (1 face) to 14 min (12 faces) on 16 vCPUs (AMD EPYC), summing to 18 min.", "r²SCAN relaxation in a fixed cell (28 atoms, 36 k-points, cell with vacuum, 5 steps): 2.1 min on 4 vCPUs (Intel Xeon 6975P-C).", "r²SCAN relaxation in a fixed cell, 4 runs (56 atoms, cell with vacuum): from 83 s (18 k-points, 6 steps) to 2.9 min (20 k-points, 6 steps) on 16 vCPUs, summing to 8.5 min.", "r²SCAN single point, 3 runs: from 2.3 min (14 atoms, 864 k-points) to 7.2 min (28 atoms, 72 k-points, cell with vacuum) on 4 vCPUs, summing to 16 min.", "r²SCAN single point (28 atoms, 480 k-points): 6 s on one H100 GPU.", "r²SCAN single point, 6 runs: from 1.8 min (56 atoms, 45 k-points, cell with vacuum) to 5.0 min (28 atoms, 480 k-points) on 16 vCPUs (Intel Xeon), summing to 17 min.", "Together these used 13 vCPU-hours and 6 s of an H100.", "These runs were for 5 cuts of its faces together."]}}